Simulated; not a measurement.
{"material": "amorphous La₇₀Al₁₅Zr₁₀Hf₅ oxide", "nominal_atomic_percent": {"Al": 5.83, "Hf": 1.94, "La": 27.18, "O": 61.17, "Zr": 3.88}, "how_its_cells_were_made": "The learned potential PET-MAD-S 1.6 cooled 6 melts of about 103 atoms (starting temperature 3600 to 4000 K) at 79 to 87 K/ps, with its pressure corrected to DFT's, to 45% of their starting temperature, and then to 300 K in a few ps. VASP, in r²SCAN+rVV10 without spin, then relaxed each glass's atoms and volume at 0 K. Springs kept the hot anions from pairing. So fast a quench leaves more disorder than a real glass has, and the composition may really crystallise or unmix.", "cell": "Number 6 of 6. One cell's values scatter about the glass's.", "atoms_in_the_cell": {"Al": 6, "Hf": 2, "La": 28, "O": 63, "Zr": 4}, "structure": {"method": "A learned potential's quench, last relaxed in r²SCAN+rVV10 by our DFT code.", "cubic_cell_side_angstrom": 11.749, "positions_angstrom": {"Al": [[2.24, 8.57, 0.57], [11.38, 9.22, 2.03], [4.72, 5.37, 0.67], [0.32, 7.4, 7.46], [2.16, 2.0, 4.84], [10.22, 6.02, 0.7]], "Hf": [[5.39, 2.66, 5.09], [9.88, 5.21, 8.54]], "La": [[6.13, 5.68, 6.74], [9.65, 11.67, 8.93], [6.74, 2.14, 9.05], [11.51, 11.16, 5.12], [8.22, 8.83, 2.44], [3.98, 11.57, 6.71], [1.25, 10.23, 8.27], [1.39, 5.26, 10.7], [7.28, 4.6, 2.62], [8.99, 0.81, 2.7], [3.67, 3.4, 8.36], [10.44, 8.35, 10.24], [7.17, 11.06, 11.57], [3.84, 11.59, 10.42], [1.0, 4.72, 6.25], [0.01, 3.1, 2.84], [9.71, 3.01, 11.32], [9.18, 7.98, 6.18], [0.34, 0.14, 0.14], [9.18, 3.2, 5.74], [11.18, 6.49, 3.66], [2.4, 8.48, 4.88], [3.62, 7.69, 9.35], [6.84, 9.3, 8.52], [5.22, 11.5, 3.04], [3.6, 5.32, 3.63], [4.18, 2.46, 0.76], [6.97, 5.82, 10.34]], "O": [[6.81, 8.69, 0.44], [5.95, 4.37, 8.65], [10.67, 5.61, 10.79], [5.2, 3.26, 3.08], [5.21, 1.86, 7.03], [2.05, 3.52, 3.96], [0.08, 5.99, 8.45], [1.96, 7.92, 7.29], [3.01, 7.86, 2.01], [0.98, 9.69, 1.05], [4.81, 6.73, 11.36], [8.89, 6.96, 9.05], [6.98, 3.95, 5.16], [8.6, 4.02, 9.56], [8.75, 10.24, 7.18], [11.29, 6.88, 5.98], [8.79, 5.34, 6.87], [11.09, 4.26, 4.73], [2.2, 0.67, 8.71], [4.58, 2.14, 10.16], [0.09, 8.9, 3.71], [3.75, 9.32, 11.68], [10.53, 7.74, 1.27], [11.35, 5.04, 1.62], [8.92, 7.09, 3.91], [5.81, 8.96, 2.95], [6.09, 11.41, 9.54], [3.04, 5.52, 9.07], [5.13, 0.29, 0.79], [3.69, 9.98, 8.58], [1.69, 6.25, 4.49], [4.28, 4.26, 5.82], [1.75, 10.52, 6.0], [1.51, 3.37, 9.37], [1.8, 2.44, 6.55], [7.34, 11.16, 2.13], [0.79, 1.13, 4.11], [10.9, 3.49, 7.58], [11.49, 10.47, 10.12], [3.75, 1.28, 4.66], [4.21, 10.07, 4.78], [3.15, 4.65, 0.89], [8.31, 1.28, 10.81], [4.62, 7.25, 5.11], [10.17, 10.48, 2.05], [8.99, 3.12, 3.09], [6.07, 10.47, 6.54], [2.36, 1.06, 0.29], [5.97, 4.2, 0.31], [6.61, 0.96, 4.57], [5.37, 6.21, 2.12], [1.62, 7.63, 10.95], [8.55, 5.55, 0.81], [8.65, 9.84, 10.1], [11.45, 0.24, 7.41], [5.84, 7.25, 8.83], [6.94, 7.86, 6.46], [7.84, 9.77, 4.63], [8.19, 1.27, 7.32], [11.09, 8.74, 7.97], [11.1, 1.62, 10.0], [10.74, 1.67, 1.25], [9.47, 0.63, 4.93]], "Zr": [[5.85, 8.88, 5.04], [0.56, 1.96, 8.34], [7.79, 11.54, 5.93], [5.0, 8.14, 1.21]]}}, "density": {"method": "The volume that VASP's r²SCAN+rVV10 gave after the learned potential's quench.", "known_error": "It was 4% from the measured density (root mean square) in 45 oxide glasses and dense films.", "g_per_cm3": 5.92}, "thermal_conductivity": {"method": "Calculated by the harmonic theory of Allen and Feldman, in r²SCAN+rVV10 without spin, by our plane-wave PAW DFT code. That relaxed the cell's atoms again at its volume, to 0.003 eV/Å, and found its force constants by perturbation theory, at 500 eV and Γ. They were interpolated to 4×4×4 wavevectors, with the long-ranged forces of the Born charges. A mode's diffusivity sums its couplings to the others by the heat flux, and we gave that sum's delta function a Gaussian's standard deviation of 0.88 meV, which is four spacings of the lower half of the modes. The modes have Bose–Einstein statistics, and the structure is frozen at every temperature. Anharmonicity, the long free paths of sound waves, any electrons' heat and a film's interfaces are left out.", "known_error": "It usually reads low, and it failed its check on films. For about 55 bulk oxide glasses at room temperature, it gave a median 0.8 of the measured value, and 0.65 to 1.1 for eight in ten. About a quarter of those were measured as diffusivities, which we multiplied by our own heat capacities. For 19 oxide and nitride films the median was 0.8 too, but that range was 0.5 to 1.6, and it predicted the changes between one laboratory's films no better than assuming none. In–Zn and In–Ga–Zn oxides read 0.45 to 0.75, and no oxide of Hf or Zr could be checked. Other temperatures are nearly unchecked, and the cold values can be much lower still, as Si₃N₄'s was at 100 K.", "at_300_k_w_per_m_k": 0.705, "along_x_y_and_z_at_300_k_w_per_m_k": [0.721, 0.746, 0.646], "by_temperature_w_per_m_k": {"100 K": 0.391, "150 K": 0.522, "200 K": 0.609, "250 K": 0.666, "300 K": 0.705, "400 K": 0.749, "500 K": 0.773, "600 K": 0.787}}, "dielectric_response": {"method": "Perturbation theory in r²SCAN+rVV10 by our DFT code, on a shifted 2×2×2 mesh, with the ions' part from the harmonic modes at Γ. One soft mode can dominate that part in a cell.", "known_error": "These weren't themselves checked against measurements. In 356 oxide cells both constants were a median 2% above those of a method in VASP, whose static constant erred by about 25% against measured oxides. That one was 1.6 to 1.8 times too high for five of nine films with much La or Zr, and only 0.4 to 0.6 of the four highest measured constants, those of Nb₂O₅, SrTa₂O₆, LaLuO₃ and a bismuth borate.", "electronic_dielectric_constant": 4.07, "static_dielectric_constant": 22.4, "mean_born_charges_e": {"Al": 2.57, "Hf": 4.74, "La": 4.06, "O": -2.51, "Zr": 4.92}}, "run_times": ["r²SCAN+rVV10 relaxation, perturbation theory with a field and Allen–Feldman sums in our DFT code (103 atoms): 770 s on 16 vCPUs (AMD EPYC)."]}